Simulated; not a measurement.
{"formula": "Sc2Ni", "space_group": "C2/m", "property": "Bader charges", "method": {"name": "r²SCAN, with Bader's analysis of the density", "program": "our DFT code", "known_error": "In our tests on over 100 crystals, our DFT code's and VASP's mean charges of an element differed by 0.01 e in the median, and by about 0.3 e at most, in perchlorates, where our DFT code's match a calculation with all the electrons."}, "notes": ["Sites are numbered by element in the order of the structure's list, and are given only where an element's atoms differ by 0.05 e or more.", "A Bader charge is not an oxidation state: in a salt it's usually smaller, and in an alloy it also counts how the atoms share the space.", "Our own script averages the atoms' charges, and gives any maximum of the density on a bond between two like atoms of a non-metal or metalloid to those atoms.", "Electrons between the atoms, as in an electride, count as an atom's unless the density has a maximum there."], "caution": "The crystal's structure or ground state is in some doubt; see the notes after the results.", "structure": {"cell": {"a": 11.407, "b": 3.357, "c": 7.311, "beta": 124.48}, "sites": [["Sc", "4i", 0.091, 0, 0.3877], ["Sc", "4i", 0.3375, 0, 0.9297], ["Ni", "4i", 0.3739, 0, 0.3159]], "relaxed_in": "r²SCAN", "starting_structure": "a calculated one from the Alexandria database"}, "values": {"mean_charges_e": {"Sc": 1.06, "Ni": -2.12}, "charges_of_unlike_sites_e": {"Sc1": 1.24, "Sc2": 0.88}, "mean_basin_volumes_Å3": {"Sc": 15.8, "Ni": 26.1}}, "ground_state": {"method": "r²SCAN", "program": "our DFT code", "energy_above_hull_meV_per_atom": 18, "magnetic_order": "ferromagnetic", "kind_of_order_is_decided_in_this_method": false}, "notes_on_the_results": {"notes": ["The remaining notes are on the crystal's structure and ground state.", "The crystal lies 18 meV per atom above another structure of this formula, one built by analogy with a form of Sc₂Pt, in space group Pnma.", "The magnetic order is undecided, since a rougher run with opposed spins, which are slight within the atomic spheres, ended near or below parallel spins and wasn't followed up. DFT often gives a metal weak moments that the real one lacks, so this one's may not be real."]}, "run_times": {"this_property": ["Our DFT code, r²SCAN single point with Bader charges (6 atoms, 756 k-points, spin-polarised): 24 s on 16 vCPUs (AMD EPYC)."]}}